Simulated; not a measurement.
{"material": "amorphous SiO₂/largely crystalline HfO₂ with an oxide layer of 75% Ba and 25% Gd", "family": "dipole layers between amorphous silica and largely crystalline hafnia", "design": {"dopant": "Gd", "codopant": "Ba", "share": 75}, "added_cations_1e14_per_cm2": {"Ba": 5.44, "Gd": 1.81}, "method": "Learned potentials made this structure. NEP89 quenched the two films, and PET-MAD relaxed them, and then, with every mass set to 25 u, melted the middle of the stack at 5000 K, held it at 3200 K for 4.5 ps, cooled it to 1400 K in 9 ps and then to 100 K, and relaxed it. r²SCAN in VASP at 420 eV (PAW, Γ point, dipole correction) then relaxed it for up to 12 steps, towards 0.12 eV/Å. Atoms tagged 0 stayed where the potentials put them, and those tagged 2 moved as one body. A threshold shift is the vacuum step of a blank, which is the same stack with a layer of HfO₂, less this stack's. The learned potential is poor for open 4f shells, so it melted Y in place of Gd, and only the DFT relaxation tells the two apart. There Gd is trivalent, with its 4f electrons held in the core, so their levels are left out of the gap. Our DFT code has no PAW file of Eu, Gd or Yb with 4f in the core, so VASP calculated these cells. The undoped ones are our DFT code's.", "check_against_measurements": "This method missed its check: for six elements, differences between mean shifts were 0.32 V off, where 0.25 was allowed and predicting no change gives 0.44. That supports a large change's direction, and not its size. The other quantities are unchecked. No measured shift was compared for Ba. Measured with Gd alone, in other stacks: about −0.35 V from a cap of unknown dose, though +0.11 V without the gate's silicon overlayer (Caraveo-Frescas et al., Applied Physics Letters, 2012).", "limits": "There is no silicon channel, gate metal or fixed charge, and the layer was put at the interface by hand. The potentials have no explicit long-range electrostatics. PET-MAD's energies favour large dipoles more than r²SCAN's do, so it probably exaggerates differences between layers. The slab's free faces can set its gap. The melt's height is fixed by an assumed volume for each oxide, which the added thickness mostly repeats.", "note": "This is one small glass. Its step scatters from glass to glass by 0.6 to 1.2 V, depending on the layer, so only the mean of many is a prediction. A state's shares are of its weight inside VASP's PAW spheres, and another division would give other shares.", "zero_of_the_shifts": "The blank only adds HfO₂ to HfO₂, which should shift nothing, yet its vacuum step lies 0.26 ± 0.05 V from that of the stack with no layer, for an unknown cause. So the zero of these shifts is unsure by about that much, and those from the blank were mostly more negative than the measured ones.", "threshold_shift_of_all_cells_V": {"mean": -1.005, "standard_error": 0.079, "cells": 126, "mean_from_the_stack_with_no_layer": -0.74}, "r2SCAN": {"vacuum_step_hafnia_less_silica_eV": -0.397, "slab_gap_eV": 3.554, "highest_filled_state_shares": {"Si": 0.0, "O": 0.9, "Hf": 0.02, "Ba": 0.02, "Gd": 0.06}, "lowest_empty_state_shares": {"Si": 0.0, "O": 0.13, "Hf": 0.82, "Ba": 0.05, "Gd": 0.0}, "threshold_shift_V": -1.296, "largest_force_left_eV_per_angstrom": 0.219, "dopants": {"Ba": {"effective_coordination_number": 6.09, "oxygen_bond_angstrom": 2.746, "share_of_its_oxygens_on_Si": 0.37, "share_of_its_oxygens_on_Hf": 0.7}, "Gd": {"effective_coordination_number": 4.81, "oxygen_bond_angstrom": 2.281, "share_of_its_oxygens_on_Si": 0.4, "share_of_its_oxygens_on_Hf": 0.7}}, "Si_O_Si_bridges": 43, "oxygens_on_one_Si": 10, "O_O_bonds": 0}, "structure_from_the_learned_potentials": {"cell_angstrom": [10.5, 10.5, 30.0], "elements": "Si O O O O O Si O O O O O Si Si O Si O O O Si O O O Si O Si Si Si O O Si Si O Si Si Si O O O Si Si O Si O O Si O O O O O Si O Si O O O O Si O Si O Si O O O O O O O O O O O O O O O Hf Hf O O O O O Hf Hf Hf Hf O O O O O O O Hf O Hf Hf O Hf O Hf Hf O O O O O Hf O O O O O O Hf O O O Hf O O Hf Hf O Hf O O Hf O Hf Hf O Hf O O O O O O Hf Hf Ba Ba O Ba Ba O Gd O O Gd O Ba O O O Ba O", "tags": "11011111001111111000010010000111011000100000100000101010101000101110011111122212122121211121221121222221222111211212211212111112221221221112221111111111111111111", "positions_angstrom": [[0.961, 1.834, 11.55], [1.581, 5.458, 10.367], [5.498, 1.942, 7.982], [6.541, 0.941, 10.616], [0.532, 2.199, 13.062], [3.666, 7.022, 10.648], [2.436, 6.612, 9.652], [5.044, 3.23, 14.777], [8.62, 5.064, 6.883], [3.021, 6.167, 8.189], [6.46, 1.709, 13.18], [7.314, 3.462, 11.14], [6.18, 9.853, 10.879], [10.252, 2.969, 14.345], [7.407, 6.006, 14.498], [8.674, 5.488, 13.681], [6.066, 5.85, 10.861], [2.45, 4.68, 5.98], [6.457, 4.384, 8.212], [3.416, 8.642, 6.444], [3.221, 0.674, 7.622], [8.207, 5.633, 9.498], [1.993, 8.897, 7.24], [6.089, 3.212, 7.16], [3.934, 1.889, 12.633], [8.752, 9.887, 7.505], [2.376, 6.126, 6.674], [6.188, 8.374, 7.995], [5.011, 3.895, 6.157], [3.841, 1.496, 10.046], [2.283, 4.483, 11.482], [7.253, 1.926, 11.725], [9.232, 0.253, 6.205], [7.478, 5.076, 10.88], [3.619, 0.82, 11.474], [0.744, 7.982, 7.766], [3.233, 3.182, 7.975], [9.786, 8.64, 7.677], [1.195, 7.701, 9.335], [7.53, 5.58, 7.999], [8.826, 3.444, 6.784], [0.48, 1.343, 7.823], [0.002, 1.269, 6.263], [3.533, 9.895, 5.413], [3.89, 4.531, 11.286], [3.462, 3.5, 6.376], [7.404, 2.807, 6.313], [4.726, 8.61, 7.377], [8.807, 0.345, 8.824], [3.287, 2.171, 5.469], [4.747, 6.278, 13.134], [3.953, 1.818, 8.524], [1.988, 0.508, 11.647], [2.821, 0.724, 6.016], [1.841, 4.983, 12.911], [9.991, 2.781, 5.856], [8.633, 1.281, 12.177], [9.069, 2.975, 8.326], [4.614, 5.955, 11.587], [6.768, 6.92, 7.577], [9.789, 1.638, 8.883], [0.836, 6.633, 6.836], [4.971, 1.898, 13.923], [7.237, 9.408, 7.331], [7.17, 9.221, 11.968], [10.378, 1.644, 10.371], [1.854, 3.025, 11.003], [3.229, 7.18, 5.763], [1.272, 0.677, 5.502], [4.598, 9.997, 11.518], [9.031, 3.902, 13.805], [6.133, 8.868, 9.558], [3.225, 5.501, 15.873], [9.008, 5.168, 20.743], [4.602, 8.127, 16.291], [10.047, 5.311, 24.537], [1.99, 5.317, 24.577], [7.558, 3.569, 22.769], [9.806, 0.07, 20.433], [0.842, 0.061, 24.157], [9.904, 9.559, 13.762], [10.084, 3.561, 22.58], [1.991, 8.81, 24.577], [3.767, 5.338, 20.868], [4.791, 5.323, 24.518], [10.148, 3.557, 20.292], [3.422, 8.816, 23.042], [7.49, 2.059, 19.426], [7.527, 8.421, 19.557], [3.455, 8.783, 20.976], [4.793, 1.822, 24.52], [0.449, 1.58, 19.697], [10.084, 7.063, 22.581], [4.832, 7.068, 22.56], [3.523, 1.847, 20.955], [6.449, 3.796, 19.874], [8.675, 5.319, 23.065], [8.172, 0.038, 19.074], [8.674, 1.819, 23.064], [0.842, 7.064, 24.159], [7.56, 7.071, 22.769], [6.082, 0.071, 24.152], [4.791, 8.82, 24.516], [1.501, 5.877, 14.672], [0.843, 3.562, 24.159], [2.304, 0.063, 22.759], [4.831, 3.566, 22.564], [6.607, 5.129, 17.248], [0.978, 6.289, 16.701], [0.997, 4.458, 19.303], [6.084, 3.57, 24.152], [8.764, 3.448, 18.692], [5.646, 9.084, 19.614], [7.231, 5.32, 24.581], [3.748, 3.604, 18.434], [2.306, 3.566, 22.762], [10.047, 8.819, 24.536], [1.571, 0.362, 18.235], [3.4, 0.058, 18.724], [1.993, 1.812, 24.576], [8.686, 1.892, 20.967], [6.084, 7.07, 24.149], [5.658, 1.372, 19.479], [8.518, 7.173, 18.409], [4.456, 7.17, 20.223], [2.769, 7.579, 16.74], [3.217, 7.113, 18.707], [3.423, 1.815, 23.045], [7.234, 1.822, 24.587], [7.556, 0.072, 22.77], [4.451, 3.508, 20.175], [7.231, 8.822, 24.582], [3.422, 5.318, 23.044], [4.391, 0.061, 20.398], [2.303, 7.066, 22.757], [8.674, 8.821, 23.063], [0.47, 9.466, 19.385], [6.427, 6.676, 19.91], [1.614, 9.318, 16.904], [4.83, 0.069, 22.563], [10.051, 1.812, 24.533], [10.082, 0.059, 22.578], [7.577, 5.278, 18.876], [8.507, 0.367, 14.011], [5.424, 8.596, 13.911], [1.769, 0.113, 14.666], [2.118, 7.758, 14.683], [0.675, 6.969, 20.059], [5.47, 10.46, 16.99], [9.595, 1.674, 15.073], [1.954, 4.014, 17.306], [0.767, 3.859, 15.215], [8.795, 8.78, 20.983], [5.417, 5.238, 15.391], [1.686, 1.784, 16.934], [9.475, 7.976, 16.048], [10.004, 6.386, 13.994], [4.526, 0.577, 14.727], [7.422, 9.866, 15.289], [9.654, 8.168, 11.685], [8.437, 5.713, 12.036]]}, "structure_after_r2SCAN": {"cell_angstrom": [10.5, 10.5, 30.0], "elements": "Si O O O O O Si O O O O O Si Si O Si O O O Si O O O Si O Si Si Si O O Si Si O Si Si Si O O O Si Si O Si O O Si O O O O O Si O Si O O O O Si O Si O Si O O O O O O O O O O O O O O O Hf Hf O O O O O Hf Hf Hf Hf O O O O O O O Hf O Hf Hf O Hf O Hf Hf O O O O O Hf O O O O O O Hf O O O Hf O O Hf Hf O Hf O O Hf O Hf Hf O Hf O O O O O O Hf Hf Ba Ba O Ba Ba O Gd O O Gd O Ba O O O Ba O", "tags": "11011111001111111000010010000111011000100000100000101010101000101110011111122212122121211121221121222221222111211212211212111112221221221112221111111111111111111", "positions_angstrom": [[0.886, 1.75, 11.553], [1.503, 5.392, 10.296], [5.498, 1.942, 7.982], [6.456, 0.904, 10.566], [0.404, 2.088, 13.043], [3.563, 6.983, 10.679], [2.38, 6.568, 9.64], [4.872, 3.081, 14.767], [8.62, 5.064, 6.883], [3.021, 6.167, 8.189], [6.312, 1.62, 13.124], [7.164, 3.425, 11.086], [6.127, 9.83, 10.887], [9.986, 2.782, 14.276], [7.242, 5.891, 14.552], [8.466, 5.356, 13.692], [5.946, 5.817, 10.767], [2.45, 4.68, 5.98], [6.457, 4.384, 8.212], [3.416, 8.642, 6.444], [3.221, 0.674, 7.622], [8.166, 5.621, 9.518], [1.993, 8.897, 7.24], [6.089, 3.212, 7.16], [3.809, 1.839, 12.586], [8.752, 9.887, 7.505], [2.376, 6.126, 6.674], [6.188, 8.374, 7.995], [5.011, 3.895, 6.157], [3.79, 1.463, 10.029], [2.188, 4.404, 11.421], [7.137, 1.897, 11.692], [9.232, 0.253, 6.205], [7.349, 5.031, 10.844], [3.535, 0.755, 11.436], [0.744, 7.982, 7.766], [3.233, 3.182, 7.975], [9.786, 8.64, 7.677], [1.173, 7.685, 9.333], [7.53, 5.58, 7.999], [8.826, 3.444, 6.784], [0.48, 1.343, 7.823], [0.002, 1.269, 6.263], [3.533, 9.895, 5.413], [3.791, 4.461, 11.193], [3.462, 3.5, 6.376], [7.404, 2.807, 6.313], [4.726, 8.61, 7.377], [8.807, 0.345, 8.824], [3.287, 2.171, 5.469], [4.652, 6.12, 13.093], [3.953, 1.818, 8.524], [1.912, 0.421, 11.608], [2.821, 0.724, 6.016], [1.714, 4.891, 12.844], [9.991, 2.781, 5.856], [8.52, 1.275, 12.145], [9.069, 2.975, 8.326], [4.518, 5.87, 11.539], [6.768, 6.92, 7.577], [9.789, 1.638, 8.883], [0.836, 6.633, 6.836], [4.824, 1.773, 13.882], [7.237, 9.408, 7.331], [7.099, 9.278, 12.052], [10.311, 1.592, 10.378], [1.765, 2.942, 10.982], [3.229, 7.18, 5.763], [1.272, 0.677, 5.502], [4.525, 9.937, 11.466], [8.786, 3.76, 13.751], [6.152, 8.82, 9.579], [2.929, 5.316, 15.839], [8.622, 4.897, 20.639], [4.355, 7.895, 16.214], [9.621, 5.033, 24.393], [1.564, 5.039, 24.432], [7.132, 3.291, 22.624], [9.382, -0.187, 20.285], [0.416, -0.216, 24.013], [9.717, 9.379, 13.662], [9.658, 3.283, 22.436], [1.565, 8.533, 24.432], [3.384, 5.058, 20.74], [4.365, 5.045, 24.374], [9.764, 3.276, 20.198], [2.996, 8.538, 22.898], [7.098, 1.825, 19.286], [7.131, 8.179, 19.412], [3.045, 8.512, 20.845], [4.367, 1.544, 24.376], [0.055, 1.322, 19.598], [9.658, 6.785, 22.436], [4.406, 6.79, 22.416], [3.102, 1.57, 20.832], [6.098, 3.546, 19.798], [8.249, 5.041, 22.92], [7.75, -0.214, 18.926], [8.248, 1.541, 22.92], [0.416, 6.786, 24.015], [7.134, 6.793, 22.625], [5.657, -0.207, 24.008], [4.365, 8.542, 24.372], [1.27, 5.693, 14.623], [0.417, 3.285, 24.015], [1.878, -0.215, 22.614], [4.406, 3.288, 22.42], [6.297, 4.864, 17.226], [0.699, 6.152, 16.626], [0.61, 4.217, 19.247], [5.658, 3.292, 24.007], [8.406, 3.2, 18.604], [5.251, 8.83, 19.534], [6.805, 5.043, 24.437], [3.443, 3.308, 18.345], [1.88, 3.288, 22.618], [9.621, 8.541, 24.392], [1.208, 0.133, 18.139], [3.041, -0.17, 18.599], [1.567, 1.534, 24.432], [8.27, 1.61, 20.826], [5.658, 6.793, 24.005], [5.274, 1.146, 19.468], [8.175, 6.91, 18.339], [4.096, 6.899, 20.148], [2.494, 7.38, 16.671], [2.893, 6.872, 18.607], [2.997, 1.538, 22.9], [6.808, 1.544, 24.442], [7.13, -0.206, 22.626], [4.11, 3.213, 20.099], [6.805, 8.544, 24.438], [2.996, 5.04, 22.9], [3.99, -0.209, 20.294], [1.877, 6.788, 22.613], [8.248, 8.544, 22.919], [0.023, 9.232, 19.184], [6.059, 6.442, 19.809], [1.338, 9.11, 16.802], [4.405, -0.209, 22.419], [9.625, 1.535, 24.389], [9.656, -0.219, 22.433], [7.248, 5.037, 18.856], [8.26, 0.13, 13.832], [5.22, 8.448, 13.863], [1.541, -0.076, 14.603], [1.899, 7.56, 14.592], [0.31, 6.729, 19.942], [5.177, 10.244, 16.94], [9.32, 1.465, 14.936], [1.632, 3.8, 17.278], [0.485, 3.7, 15.148], [8.373, 8.543, 20.845], [5.165, 5.119, 15.396], [1.316, 1.549, 16.835], [9.223, 7.826, 16.04], [9.819, 6.233, 13.955], [4.357, 0.421, 14.628], [7.192, 9.702, 15.179], [9.664, 7.877, 11.715], [8.228, 5.645, 12.062]]}, "run_times": ["melt and quench of 2 cells with the learned potential PET-MAD, 64 runs (161 atoms): 1,948 to 7,378 s each on 4 vCPUs (AMD EPYC, Intel Xeon).", "r²SCAN relaxation in VASP, 126 runs (161 atoms): 1,208 to 7,001 s each on 16 vCPUs (AMD EPYC, Intel Xeon).", "HSE06 single point in VASP, 4 runs (161 atoms): 1,937 to 2,268 s each on 16 vCPUs (AMD EPYC)."]}